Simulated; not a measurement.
{"material": "amorphous Si₆₈B₃₂ at 2.397 g/cm³", "family": "covalent amorphous films", "design": {"base": "Si", "second": "B", "second_percent": 32, "third": null, "third_percent": 0, "fourth": null, "fourth_percent": 0, "packing": 102}, "nominal_atomic_percent": {"B": 32.0, "Si": 68.0}, "method": "One cell of this glass, which learned potentials quenched from the melt and DFT then relaxed. One cell's values scatter about the glass's. Springs hindered gas molecules from forming while it was hot, and where there is Si they also hinder any O from bonding to C or H. The density is an input. So fast a quench leaves far more dangling bonds than a real film has, and the composition may really crystallise or unmix. VASP then calculated the cells in r²SCAN+rVV10 at one k-point, without spin. A cell counts as relaxed if no force is over 0.15 eV/Å. A learned potential proposes how the ions follow a strain or a field, and directions in which it slides are pinned. That can leave one cell's modulus a fifth too high. The moduli are Voigt's averages, an upper bound. Neighbours are counted within 0.4 Å of the sum of their covalent radii but not across four-membered rings, and their means are over the atoms other than hydrogen. The mean bond length averages each kind of bond's median, and leaves out bonds to hydrogen. The formation energy is from the elements' crystals and molecules, whose runs had their own cutoff and k-meshes, with no correction. The electrons' responses are plain r²SCAN's. The spectrum is of independent electrons on a finer mesh, with the empty bands raised by HSE06's shift. The index is at 633 nm, from ε∞ in a finite field, with that spectrum's dispersion. A defect's absorption can pull a cell's index below √ε∞.", "check_against_measurements": {"summary": "Against measurements on deposited films, at their measured densities, this method's mean error, and its root-mean-square error in a change, were: Young's modulus 15% high and 31% (9 cases, and 4 with no value); index 31% high and 76% (10 cases, and 7 with no value); dielectric constant κ 4% low and 23% (13 cases, and 1 with no value). Over amorphous materials of all sorts, they were 1% high and 2% for 50 bond lengths, and 1% high and 13% for 53 coordination numbers. The index did no better than predicting no change. No formation energy or thermal conductivity was compared.", "properties": {"Young's modulus": {"bar": "missed, with an error in a change of 31%, against a bar of 22% and 143% for predicting no change", "least_change_taken_as_resolved": "37%"}, "dielectric constant κ": {"bar": "missed, with an error in a change of 23%, against a bar of 15% and 40% for predicting no change", "least_change_taken_as_resolved": "27%"}, "mean bond length": {"bar": "missed, with an error in a change of 2.7% among films, against a bar of 2% and 22% for predicting no change", "least_change_taken_as_resolved": "4%"}, "mean coordination number": {"bar": "missed, with an error in a change of 13% (15% among films), against a bar of 10% and 69% for predicting no change", "least_change_taken_as_resolved": "17%"}}, "failed": {"refractive index": "an error in a change of 76%, against a bar of 3.5% and 18% for predicting no change"}}, "atoms_in_the_cell": {"B": 32, "Si": 68}, "density_g_per_cm3": 2.397, "youngs_modulus_gpa": 122.863, "mean_coordination": 4.44, "mean_bond_length_angstrom": 2.14, "formation_energy_ev_per_atom": 0.323, "pressure_gpa": -0.427, "bulk_modulus_gpa": 95.507, "shear_modulus_gpa": 47.785, "hse06_gap_between_levels_at_gamma_ev": 0.446, "failures": ["It gave no response to a field. Its gap in r²SCAN is under 0.25 eV, which is too narrow for a finite field."], "structure_from_the_learned_potential": {"cubic_cell_side_angstrom": 11.604, "positions_angstrom": {"B": [[10.042, 8.48, 10.074], [2.332, 6.967, 1.553], [3.799, 11.567, 10.95], [6.832, 11.595, 11.454], [11.382, 2.031, 8.459], [2.723, 5.841, 4.75], [9.513, 7.19, 11.159], [5.376, 0.872, 10.768], [4.992, 6.273, 6.574], [1.328, 7.725, 6.524], [1.285, 6.152, 5.631], [2.879, 8.485, 6.178], [4.186, 4.817, 7.335], [5.361, 6.471, 0.359], [3.818, 9.957, 0.479], [3.84, 9.965, 10.297], [7.322, 10.233, 10.406], [2.699, 4.929, 8.394], [7.022, 3.263, 5.654], [10.643, 6.764, 0.769], [4.101, 5.26, 5.532], [4.772, 11.366, 9.479], [4.267, 7.818, 6.926], [6.584, 0.107, 9.762], [7.255, 3.134, 7.928], [2.59, 7.912, 7.803], [9.572, 8.296, 8.343], [7.838, 4.277, 6.744], [9.63, 6.92, 9.433], [7.721, 1.909, 4.943], [2.131, 7.511, 4.919], [3.987, 7.175, 5.196]], "Si": [[2.559, 10.16, 2.151], [10.006, 0.509, 8.44], [11.033, 8.496, 6.804], [9.833, 4.533, 6.747], [3.277, 10.421, 5.976], [1.643, 1.336, 8.529], [9.727, 1.579, 4.801], [4.971, 0.739, 3.023], [9.033, 10.106, 9.327], [7.885, 8.283, 7.195], [5.28, 3.368, 8.258], [7.04, 6.125, 6.424], [7.773, 9.984, 5.549], [1.887, 2.377, 5.592], [1.005, 6.894, 0.07], [7.874, 6.049, 9.948], [10.108, 4.938, 1.396], [8.374, 8.966, 11.573], [10.141, 1.33, 0.735], [4.12, 10.403, 3.866], [5.039, 4.47, 0.736], [4.883, 8.215, 3.584], [10.838, 5.574, 8.628], [0.196, 11.347, 11.554], [2.292, 9.108, 9.362], [9.83, 10.855, 4.907], [2.195, 5.417, 2.829], [4.93, 11.352, 7.384], [10.985, 7.766, 2.559], [7.073, 1.738, 3.06], [11.147, 2.579, 6.462], [10.181, 7.433, 4.774], [3.098, 3.605, 1.773], [4.032, 6.484, 8.498], [1.275, 6.041, 7.633], [6.926, 0.476, 6.223], [11.112, 10.831, 6.779], [5.702, 9.111, 7.451], [2.997, 3.071, 7.572], [5.241, 3.85, 4.705], [11.341, 3.542, 9.801], [11.126, 1.933, 2.854], [0.672, 11.537, 2.243], [8.104, 5.488, 2.451], [6.375, 3.932, 2.602], [10.634, 10.026, 2.933], [11.195, 5.327, 5.016], [9.61, 3.36, 11.299], [5.149, 11.367, 0.946], [0.074, 4.248, 2.98], [5.501, 2.945, 10.594], [3.531, 2.452, 3.79], [0.317, 9.073, 10.601], [7.688, 1.159, 8.327], [7.993, 6.817, 4.372], [7.662, 3.696, 9.916], [4.157, 7.76, 1.323], [2.066, 0.922, 10.75], [7.127, 8.835, 3.633], [1.579, 0.209, 6.487], [8.053, 0.535, 1.315], [8.498, 9.973, 2.043], [1.829, 4.992, 10.221], [1.753, 3.09, 11.528], [5.668, 6.967, 10.094], [7.374, 6.798, 0.636], [1.616, 8.152, 3.028], [5.694, 9.308, 9.732]]}}, "structure_relaxed_by_dft": {"cubic_cell_side_angstrom": 11.604, "positions_angstrom": {"B": [[10.017, 8.498, 10.063], [2.212, 7.019, 1.509], [3.817, 11.503, 10.995], [6.845, 11.559, 11.507], [11.402, 2.156, 8.34], [2.68, 5.883, 4.721], [9.369, 7.192, 11.148], [5.404, 0.83, 10.81], [4.954, 6.2, 6.602], [1.266, 7.752, 6.499], [1.242, 6.179, 5.644], [2.847, 8.495, 6.183], [4.132, 4.782, 7.398], [5.27, 6.521, 0.409], [3.798, 9.942, 0.506], [3.838, 9.917, 10.299], [7.299, 10.218, 10.367], [2.621, 4.924, 8.413], [6.898, 3.164, 5.767], [10.557, 6.748, 0.721], [4.058, 5.272, 5.468], [4.79, 11.291, 9.501], [4.218, 7.788, 6.941], [6.684, 0.188, 9.828], [7.172, 3.1, 7.831], [2.527, 7.897, 7.812], [9.528, 8.397, 8.342], [7.863, 4.275, 6.783], [9.507, 6.981, 9.376], [7.768, 1.982, 4.953], [2.042, 7.541, 4.922], [3.934, 7.173, 5.211]], "Si": [[2.607, 10.23, 2.228], [10.045, 0.574, 8.455], [11.0, 8.514, 6.836], [9.791, 4.635, 6.727], [3.244, 10.443, 6.025], [1.668, 1.408, 8.565], [9.756, 1.62, 4.738], [5.046, 0.686, 3.059], [9.041, 10.183, 9.337], [7.872, 8.306, 7.139], [5.247, 3.372, 8.283], [7.006, 6.125, 6.388], [7.847, 10.017, 5.502], [1.884, 2.348, 5.529], [0.917, 6.877, 0.026], [7.78, 6.036, 9.947], [10.099, 4.897, 1.354], [8.361, 8.992, 11.556], [10.164, 1.337, 0.657], [4.167, 10.394, 3.95], [5.063, 4.509, 0.748], [4.887, 8.218, 3.596], [10.748, 5.688, 8.562], [0.263, 11.408, 11.591], [2.248, 9.164, 9.318], [9.906, 10.901, 4.899], [2.166, 5.485, 2.79], [4.937, 11.313, 7.403], [10.9, 7.636, 2.565], [7.13, 1.697, 3.066], [11.234, 2.634, 6.3], [10.169, 7.275, 4.851], [3.199, 3.624, 2.026], [3.957, 6.473, 8.504], [1.245, 6.109, 7.663], [6.935, 0.48, 6.282], [11.104, 10.831, 6.825], [5.688, 9.068, 7.422], [2.933, 3.116, 7.471], [5.262, 3.843, 4.735], [11.305, 3.701, 9.626], [11.113, 1.931, 2.767], [0.743, 11.579, 2.263], [8.1, 5.412, 2.428], [6.37, 3.862, 2.622], [10.82, 9.971, 3.006], [11.299, 5.103, 5.007], [9.647, 3.341, 11.192], [5.177, 11.315, 0.983], [0.121, 4.211, 2.893], [5.413, 2.909, 10.594], [3.639, 2.344, 3.899], [0.304, 9.125, 10.583], [7.743, 1.167, 8.36], [7.984, 6.78, 4.328], [7.667, 3.685, 9.821], [4.061, 7.836, 1.351], [2.159, 0.976, 10.779], [7.162, 8.834, 3.618], [1.558, 0.223, 6.568], [8.129, 0.479, 1.33], [8.638, 9.898, 2.061], [1.716, 4.878, 10.268], [2.673, 3.162, 11.498], [5.552, 6.916, 10.123], [7.335, 6.703, 0.622], [1.548, 8.27, 3.064], [5.698, 9.193, 9.724]]}}, "run_times": ["melt and quenches on learned NEPs in LAMMPS, and an anneal on PET-MAD-S 1.6, 6 runs (100 atoms): 1,942 to 2,372 s each on 4 vCPUs (Intel Xeon).", "r²SCAN+rVV10 relaxation in VASP, 6 runs (100 atoms): 393 to 1,032 s each on 16 vCPUs (AMD EPYC).", "r²SCAN response to a field in VASP, with no result, 2 runs: 47 to 62 s each on 16 vCPUs (AMD EPYC).", "r²SCAN+rVV10 elastic constants in VASP, 6 runs (100 atoms): 418 to 1,713 s each on 16 vCPUs (AMD EPYC, Intel Xeon).", "HSE06 levels in VASP, 4 runs (100 atoms): 82 to 157 s each on 16 vCPUs (AMD EPYC).", "r²SCAN optical spectrum in VASP, 4 runs (100 atoms): 173 to 409 s each on 16 vCPUs (AMD EPYC, Intel Xeon).", "r²SCAN response to a field in VASP, 2 runs (100 atoms): 2,022 to 2,172 s each on 16 vCPUs (AMD EPYC).", "r²SCAN+rVV10 force constants in VASP, 2 runs (100 atoms): 329 to 524 s each on 16 vCPUs (AMD EPYC, Intel Xeon)."]}